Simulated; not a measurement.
{"material": "amorphous SiO₂/largely crystalline HfO₂ with an oxide layer of 75% Ga and 25% Ti", "family": "dipole layers between amorphous silica and largely crystalline hafnia", "design": {"dopant": "Ga", "codopant": "Ti", "share": 25}, "added_cations_1e14_per_cm2": {"Ga": 5.44, "Ti": 1.81}, "method": "Learned potentials made this structure. NEP89 quenched the two films, and PET-MAD relaxed them, and then, with every mass set to 25 u, melted the middle of the stack at 5000 K, held it at 3200 K for 4.5 ps, cooled it to 1400 K in 9 ps and then to 100 K, and relaxed it. r²SCAN at 500 eV (PAW, Γ point, dipole correction) then relaxed it for up to 12 steps, towards 0.12 eV/Å. Atoms tagged 0 stayed where the potentials put them, and those tagged 2 moved as one body. The undoped stacks' and crystalline oxides' values were calculated beforehand in the DFT code, with the same PAW files. A threshold shift is the vacuum step of a blank, which is the same stack with a layer of HfO₂, less this stack's.", "check_against_measurements": "This method missed its check: for six elements, differences between mean shifts were 0.32 V off, where 0.25 was allowed and predicting no change gives 0.44. That supports a large change's direction, and not its size. The other quantities are unchecked. No measured shift was compared for Ga. Measured with Ti alone, in other stacks: about +0.25 V for 1 nm of its oxide (Maeng et al., Applied Physics Letters 96, 082905, 2010).", "limits": "There is no silicon channel, gate metal or fixed charge, and the layer was put at the interface by hand. The potentials have no explicit long-range electrostatics. PET-MAD's energies favour large dipoles more than r²SCAN's do, so it probably exaggerates differences between layers. The slab's free faces can set its gap. The melt's height is fixed by an assumed volume for each oxide, which the added thickness mostly repeats.", "note": "This is one small glass. Its step scatters from glass to glass by 0.6 to 1.2 V, depending on the layer, so only the mean of many is a prediction. A state's shares are as the DFT code divides it among the atoms, and another division would give other shares.", "zero_of_the_shifts": "The blank only adds HfO₂ to HfO₂, which should shift nothing, yet its vacuum step lies 0.26 ± 0.05 V from that of the stack with no layer, for an unknown cause. So the zero of these shifts is unsure by about that much, and those from the blank were mostly more negative than the measured ones.", "threshold_shift_of_all_cells_V": {"mean": 0.077, "standard_error": 0.066, "cells": 128, "mean_from_the_stack_with_no_layer": 0.342}, "r2SCAN": {"vacuum_step_hafnia_less_silica_eV": -2.064, "slab_gap_eV": 3.957, "highest_filled_state_shares": {"Si": 0.03, "O": 0.95, "Hf": 0.0, "Ga": 0.0, "Ti": 0.01}, "lowest_empty_state_shares": {"Si": 0.01, "O": 0.24, "Hf": 0.05, "Ga": 0.01, "Ti": 0.69}, "threshold_shift_V": 0.645, "largest_force_left_eV_per_angstrom": 0.077, "dopants": {"Ga": {"effective_coordination_number": 4.36, "oxygen_bond_angstrom": 1.88, "share_of_its_oxygens_on_Si": 0.32, "share_of_its_oxygens_on_Hf": 0.77}, "Ti": {"effective_coordination_number": 4.39, "oxygen_bond_angstrom": 1.861, "share_of_its_oxygens_on_Si": 0.67, "share_of_its_oxygens_on_Hf": 0.22}}, "Si_O_Si_bridges": 42, "oxygens_on_one_Si": 13, "O_O_bonds": 0}, "structure_from_the_learned_potentials": {"cell_angstrom": [10.5, 10.5, 29.0], "elements": "Si O O Si Si Si Si O O Si Si O Si O O O O O O Si O O Si O O O O Si O Si O Si O O O O O O Si O O O Si O Si O Si Si O Si O Si Si O O Si O O O O O O O Si O Si O O O O O O O O O Hf Hf Hf O O O Hf O Hf O Hf O Hf Hf Hf O O O Hf O O Hf Hf O O Hf Hf O O O Hf O O Hf O O Hf O O O O O Hf Hf O O Hf O O Hf O O Hf Hf O O O O O O O O O O O Hf O O O Ga O O Ga O O O O O O O Ga O Ga Ti Ti O O Ga Ga O", "tags": "000110000011010101110110011001011111011101001111100011011110010010101010121212222212222122112112112121211122111211212122112212222111211211211122111111111111111111111", "positions_angstrom": [[0.76, 0.581, 6.067], [4.452, 4.374, 8.233], [8.65, 3.185, 6.956], [3.568, 1.829, 14.509], [9.632, 5.303, 10.466], [4.683, 7.5, 6.766], [5.706, 1.906, 6.159], [0.191, 9.733, 6.773], [2.17, 0.05, 5.414], [8.631, 1.666, 6.367], [6.674, 6.82, 10.919], [3.08, 8.151, 10.766], [9.533, 9.768, 7.916], [1.468, 5.458, 13.881], [4.379, 6.017, 6.153], [0.381, 5.262, 11.506], [1.183, 1.844, 6.992], [2.289, 0.033, 11.578], [8.912, 9.118, 13.17], [8.195, 10.48, 12.615], [5.341, 3.475, 5.894], [5.73, 10.067, 9.317], [5.236, 4.098, 11.692], [3.704, 10.429, 7.669], [3.813, 7.754, 8.122], [4.911, 10.317, 11.882], [9.65, 6.857, 9.936], [9.352, 4.511, 7.56], [2.787, 3.875, 6.256], [0.071, 5.277, 13.131], [4.206, 8.718, 5.776], [8.371, 7.483, 13.503], [10.08, 9.637, 9.434], [9.39, 9.65, 17.603], [8.854, 1.445, 12.35], [7.412, 10.078, 11.278], [7.197, 1.58, 5.616], [5.666, 8.064, 10.975], [3.282, 4.298, 9.372], [5.776, 5.541, 11.242], [8.646, 0.603, 7.609], [3.913, 3.795, 10.785], [1.56, 3.396, 7.203], [2.054, 3.38, 8.748], [2.811, 7.388, 9.341], [4.971, 1.765, 15.392], [0.1, 8.166, 9.93], [3.7, 0.83, 11.558], [1.32, 7.833, 8.908], [7.62, 7.162, 7.915], [9.89, 1.242, 5.373], [4.726, 0.668, 8.699], [5.936, 9.621, 10.853], [3.731, 1.826, 12.854], [8.622, 8.436, 7.912], [2.093, 8.929, 11.812], [7.131, 6.707, 9.376], [3.954, 1.314, 9.997], [2.774, 3.136, 14.939], [9.582, 4.357, 9.156], [0.354, 4.46, 6.924], [0.604, 8.447, 11.435], [4.675, 0.869, 5.439], [4.265, 4.461, 6.608], [4.725, 4.397, 13.268], [3.661, 10.243, 6.044], [2.772, 5.804, 9.608], [8.454, 5.859, 7.331], [8.403, 4.643, 11.306], [5.608, 1.663, 7.776], [6.402, 3.006, 11.766], [6.298, 7.531, 7.028], [2.207, 4.977, 19.874], [6.522, 1.539, 23.624], [7.568, 5.186, 19.522], [5.084, 1.538, 22.098], [5.719, 1.456, 17.836], [10.339, 5.033, 22.094], [6.196, 10.287, 21.812], [8.967, 5.032, 23.562], [3.67, 6.793, 21.619], [10.334, 1.537, 22.096], [2.014, 8.471, 16.311], [5.082, 8.539, 22.104], [3.668, 10.291, 21.616], [7.669, 10.286, 23.196], [8.928, 3.278, 21.611], [3.368, 6.615, 19.566], [7.672, 6.786, 23.197], [7.673, 3.283, 23.194], [6.92, 0.038, 18.747], [1.767, 3.117, 18.131], [3.711, 8.543, 23.576], [0.855, 5.014, 18.299], [9.779, 3.824, 17.814], [8.922, 6.788, 21.612], [3.246, 10.221, 19.506], [8.722, 10.101, 19.494], [1.27, 8.538, 23.624], [10.074, 5.109, 19.981], [2.419, 6.788, 23.201], [8.751, 3.489, 19.41], [6.205, 3.286, 21.803], [7.225, 3.385, 14.213], [7.553, 8.447, 19.881], [3.373, 3.197, 19.533], [0.956, 3.285, 21.803], [6.528, 5.034, 23.624], [8.704, 10.01, 15.692], [9.721, 3.912, 13.404], [6.334, 5.186, 16.303], [2.421, 3.286, 23.198], [4.727, 8.571, 20.003], [2.311, 8.32, 19.251], [0.948, 6.788, 21.81], [7.005, 6.506, 14.17], [0.946, 10.289, 21.81], [8.798, 6.87, 19.401], [2.417, 10.289, 23.2], [8.963, 8.538, 23.567], [4.034, 6.024, 15.073], [6.014, 8.642, 18.453], [3.712, 1.538, 23.573], [3.677, 3.284, 21.615], [6.003, 4.793, 18.269], [6.197, 6.789, 21.813], [1.276, 5.035, 23.624], [10.333, 8.538, 22.096], [5.088, 5.035, 22.1], [7.453, 7.163, 17.815], [9.697, 6.564, 13.621], [10.114, 8.61, 19.934], [8.919, 10.288, 21.61], [4.784, 4.924, 19.962], [4.792, 1.537, 19.837], [6.523, 8.537, 23.627], [9.79, 1.532, 19.685], [4.507, 10.232, 17.931], [1.27, 1.541, 23.625], [7.048, 2.931, 18.496], [3.678, 7.268, 16.46], [2.264, 1.495, 20.018], [3.716, 5.037, 23.569], [8.962, 1.532, 23.569], [6.103, 4.899, 14.469], [0.024, 10.315, 15.098], [4.623, 3.281, 17.89], [6.948, 7.048, 16.012], [2.784, 0.488, 14.963], [2.23, 8.684, 13.412], [7.347, 1.02, 16.434], [7.838, 7.209, 11.953], [8.305, 8.117, 15.244], [1.464, 10.403, 18.224], [10.399, 6.894, 18.044], [6.703, 1.756, 14.849], [7.357, 0.253, 14.026], [0.726, 8.631, 18.163], [1.677, 9.605, 14.899], [8.25, 3.221, 12.491], [2.493, 6.086, 17.613], [4.848, 6.737, 18.178], [0.927, 1.583, 18.695], [3.045, 4.745, 14.204], [5.531, 8.268, 16.363]]}, "structure_after_r2SCAN": {"cell_angstrom": [10.5, 10.5, 29.0], "elements": "Si O O Si Si Si Si O O Si Si O Si O O O O O O Si O O Si O O O O Si O Si O Si O O O O O O Si O O O Si O Si O Si Si O Si O Si Si O O Si O O O O O O O Si O Si O O O O O O O O O Hf Hf Hf O O O Hf O Hf O Hf O Hf Hf Hf O O O Hf O O Hf Hf O O Hf Hf O O O Hf O O Hf O O Hf O O O O O Hf Hf O O Hf O O Hf O O Hf Hf O O O O O O O O O O O Hf O O O Ga O O Ga O O O O O O O Ga O Ga Ti Ti O O Ga Ga O", "tags": "000110000011010101110110011001011111011101001111100011011110010010101010121212222212222122112112112121211122111211212122112212222111211211211122111111111111111111111", "positions_angstrom": [[0.76, 0.581, 6.067], [4.452, 4.374, 8.233], [8.65, 3.185, 6.956], [3.607, 1.802, 14.494], [9.658, 5.325, 10.436], [4.683, 7.5, 6.766], [5.706, 1.906, 6.159], [0.191, 9.733, 6.773], [2.17, 0.05, 5.414], [8.631, 1.666, 6.367], [6.691, 6.835, 10.918], [3.111, 8.138, 10.757], [9.533, 9.768, 7.916], [1.56, 5.395, 13.76], [4.379, 6.017, 6.153], [0.439, 5.232, 11.424], [1.183, 1.844, 6.992], [2.328, 0.012, 11.576], [9.04, 9.133, 13.103], [8.299, 10.465, 12.5], [5.341, 3.475, 5.894], [5.718, 10.052, 9.307], [5.298, 4.076, 11.635], [3.704, 10.429, 7.669], [3.813, 7.754, 8.122], [4.974, 10.351, 11.875], [9.661, 6.874, 9.92], [9.352, 4.511, 7.56], [2.787, 3.875, 6.256], [0.146, 5.244, 13.046], [4.206, 8.718, 5.776], [8.466, 7.472, 13.434], [10.085, 9.644, 9.432], [9.412, 9.561, 17.457], [8.946, 1.43, 12.233], [7.473, 10.046, 11.198], [7.197, 1.58, 5.616], [5.677, 8.072, 11.005], [3.284, 4.297, 9.365], [5.813, 5.549, 11.268], [8.646, 0.603, 7.609], [3.948, 3.799, 10.767], [1.56, 3.396, 7.203], [2.054, 3.38, 8.748], [2.821, 7.38, 9.334], [5.042, 1.718, 15.332], [0.118, 8.177, 9.916], [3.728, 0.823, 11.548], [1.335, 7.837, 8.898], [7.62, 7.162, 7.915], [9.89, 1.242, 5.373], [4.726, 0.668, 8.699], [5.969, 9.622, 10.836], [3.741, 1.814, 12.846], [8.622, 8.436, 7.912], [2.126, 8.911, 11.798], [7.126, 6.712, 9.374], [3.958, 1.317, 9.994], [2.848, 3.122, 14.948], [9.582, 4.357, 9.156], [0.354, 4.46, 6.924], [0.637, 8.441, 11.418], [4.675, 0.869, 5.439], [4.265, 4.461, 6.608], [4.81, 4.299, 13.233], [3.661, 10.243, 6.044], [2.773, 5.799, 9.61], [8.454, 5.859, 7.331], [8.434, 4.708, 11.317], [5.608, 1.663, 7.776], [6.476, 2.996, 11.668], [6.298, 7.531, 7.028], [2.183, 4.887, 19.722], [6.482, 1.426, 23.478], [7.555, 5.105, 19.32], [5.044, 1.425, 21.952], [5.723, 1.352, 17.681], [10.299, 4.92, 21.948], [6.156, 10.174, 21.665], [8.927, 4.919, 23.416], [3.63, 6.68, 21.472], [10.294, 1.424, 21.949], [1.961, 8.407, 16.238], [5.041, 8.426, 21.958], [3.628, 10.178, 21.469], [7.629, 10.173, 23.05], [8.888, 3.165, 21.464], [3.363, 6.512, 19.41], [7.632, 6.673, 23.05], [7.632, 3.17, 23.048], [6.927, -0.053, 18.603], [1.75, 3.011, 18.004], [3.67, 8.43, 23.43], [0.85, 4.916, 18.14], [9.762, 3.721, 17.658], [8.882, 6.675, 21.465], [3.24, 10.128, 19.358], [8.723, 10.001, 19.344], [1.23, 8.425, 23.477], [10.057, 4.991, 19.828], [2.379, 6.675, 23.054], [8.734, 3.397, 19.246], [6.165, 3.173, 21.656], [7.332, 3.312, 14.121], [7.55, 8.352, 19.747], [3.345, 3.091, 19.391], [0.915, 3.172, 21.657], [6.488, 4.921, 23.478], [8.753, 9.987, 15.548], [9.805, 3.876, 13.337], [6.351, 5.102, 16.19], [2.381, 3.173, 23.051], [4.713, 8.468, 19.861], [2.309, 8.22, 19.096], [0.908, 6.675, 21.664], [7.119, 6.404, 14.081], [0.906, 10.176, 21.663], [8.795, 6.777, 19.236], [2.377, 10.176, 23.054], [8.922, 8.425, 23.42], [4.056, 6.032, 14.945], [6.024, 8.558, 18.321], [3.672, 1.425, 23.426], [3.637, 3.171, 21.468], [5.963, 4.669, 18.125], [6.157, 6.676, 21.666], [1.235, 4.922, 23.477], [10.293, 8.426, 21.95], [5.048, 4.922, 21.953], [7.512, 7.152, 17.646], [9.793, 6.549, 13.532], [10.106, 8.506, 19.787], [8.878, 10.176, 21.463], [4.756, 4.815, 19.82], [4.766, 1.42, 19.693], [6.482, 8.424, 23.48], [9.775, 1.435, 19.551], [4.506, 10.128, 17.784], [1.23, 1.428, 23.478], [7.022, 2.828, 18.369], [3.675, 7.229, 16.334], [2.245, 1.394, 19.902], [3.676, 4.924, 23.422], [8.922, 1.42, 23.423], [6.225, 4.814, 14.359], [0.075, 10.38, 15.018], [4.595, 3.165, 17.754], [6.969, 6.988, 15.879], [2.852, 0.456, 14.974], [2.274, 8.664, 13.398], [7.393, 0.943, 16.311], [7.879, 7.265, 11.912], [8.323, 8.098, 15.11], [1.466, 10.316, 18.102], [10.409, 6.793, 17.907], [6.756, 1.7, 14.731], [7.422, 0.228, 13.89], [0.73, 8.538, 17.994], [1.698, 9.608, 14.861], [8.338, 3.202, 12.409], [2.511, 5.985, 17.463], [4.865, 6.639, 18.035], [0.912, 1.483, 18.573], [3.13, 4.69, 14.122], [5.546, 8.194, 16.232]]}, "run_times": ["melt and quench of 2 cells with the learned potential PET-MAD, 64 runs (165 atoms): 2,139 to 5,651 s each on 4 vCPUs (AMD EPYC, Intel Xeon).", "r²SCAN relaxation, 128 runs (165 atoms): 107 to 778 s each on 16 vCPUs (AMD EPYC, Intel Xeon).", "HSE06 single point, 4 runs (165 atoms): 545 to 797 s each on 16 vCPUs (AMD EPYC)."]}